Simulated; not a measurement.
{"formula": "BaCaRu2Ge2", "space_group": "P4mm", "property": "optical response and colour of a metal", "method": {"name": "r²SCAN", "program": "dft", "known_error": "In our tests on 21 metals, its reflectance near 633 nm missed the measured one by 4 percentage points in the median, but by 19 to 28 in copper, TiN and AuAl₂, and in an earlier test by 38 in VN."}, "notes": ["The spectrum is that of independent particles, without local fields or spin–orbit coupling. The free electrons' damping isn't calculated, but taken as 0.1 eV. The transitions between bands are smeared by 0.1 eV, and their lifetimes, which would smooth peaks and dips, are left out.", "A reflectance is a flat surface's at normal incidence, and the colour is that of its mirror reflection in daylight. They and ε are means over polarisations. The film is free-standing and has that mean ε, and the sunlight is AM1.5G. The sphere is far smaller than the wavelength, and a value for a range is a mean over photon energy. The dip is the lowest clear local minimum from 390 to 750 nm, and its place is only rough.", "The lowest plasmon is taken as the first energy at which ε₁ rises through zero with an ε₂ under 2, or under 5 if that zero is sharp. The strongest peak of energy loss can lie far higher. Over 8 eV ε₁ often grazes zero, so the plasmon can be many eV wide, and another zero could have counted. Its energy hasn't been tested against measurement."], "values": {"unscreened_plasma_energy_of_free_electrons_eV": 1.92, "least_unscreened_plasma_energy_over_polarisations_eV": 1.85, "polarisation_of_plasmon_and_onset": "none, as they are those of the mean ε", "lowest_plasmon_eV": 12.18, "interband_onset_eV": null, "reflectance_percent": {"450 nm": 37, "550 nm": 41, "633 nm": 42, "650 nm": 40}, "permittivity_at_633_nm": {"ε1": 6.1, "ε2": 14}, "dip_in_reflectance": {"wavelength_nm": 420, "reflectance_percent": 35}, "interband_ε2": {"0.5 eV": 7.7, "0.75 eV": 31, "1 eV": 23, "1.25 eV": 20, "1.5 eV": 18, "2 eV": 15, "3 eV": 9.3, "5 eV": 7.9}, "colour_CIELAB": {"L*": 71, "a*": 0, "b*": 6, "C*": 6}, "sunlight_absorbed_by_an_opaque_piece_percent": 55, "daylight_through_a_10_nm_film_percent": 34, "width_of_hyperbolic_range_eV": 0.0, "absorption_of_a_small_sphere_in_water_um2_per_um3": {"400 to 700 nm": 17, "700 to 1350 nm": 6.6}, "mean_interband_ε2_from_800_to_2500_nm": 22}, "structure": {"cell": {"a": 4.379, "c": 7.388}, "sites": [["Ba", "1a", 0, 0, 0], ["Ca", "1b", 0.5, 0.5, 0.388], ["Ru", "2c", 0.5, 0, 0.6609], ["Ge", "1a", 0, 0, 0.507], ["Ge", "1b", 0.5, 0.5, 0.8218]], "relaxed_in": "r²SCAN", "starting_structure": "a calculated one from the Open Quantum Materials Database"}, "ground_state": {"method": "r²SCAN", "program": "dft", "energy_above_hull_meV_per_atom": 21, "magnetic_order": "none"}, "notes_on_the_results": {"notes": ["The free electrons' plasma energy is 1.92 eV (2.0 across c and 1.8 along c). The mean ε₁ first rises through zero at 0.35 eV, but with an ε₂ of 14 that is too damped to count as a plasmon. The lowest zero that is sharp, or has little loss, is the plasmon at 12.18 eV.", "Up to 8 eV, the mean ε₂ of the transitions between bands has a local peak of 31 at 0.8 eV. It is already over 1 at 0.3 eV, the lowest energy that is looked at, so no onset is given. A clear window, in which it stays under 1 just above the plasmon, is looked for only where the plasmon lies under 5 eV.", "At 633 nm, depending on the polarisation, it reflects 45% across c and 36% along c, a contrast of 9 points.", "Between 0.5 and 5 eV, a small sphere of it in water absorbs with its most prominent peak at 1.77 eV, where its cross-section for each volume is 13 μm² per μm³ and ε is −0.16 + 8.0i for the polarisation that absorbs most. By 5 eV that cross-section has risen further, to 60. The sphere's plasmon needs ε₁ near −3.5 and a small ε₂.", "From 5.58 eV to 6.72 eV, ε₁ is negative for one polarisation and positive for another, and that is the widest of several such stretches. But to count as hyperbolic it has to be larger in size than ε₂ in both, and no such range is 0.05 eV wide. Within that stretch it comes nearest at 6.09 eV, where ε is 1.1 + 4.8i across c and −1.0 + 4.1i along c."]}, "run_times": {"this_property": ["r²SCAN single point with independent-particle optics (6 atoms, 392 k-points, 196-point k-mesh for the optics, 103 bands, k·p interpolation between the k-points): 55 s on 4 vCPUs (AMD EPYC)."]}}